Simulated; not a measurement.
{"formula": "SrSO4", "space_group": "Pnma", "property": "point defect", "of": {"defect": "C on O's site", "site": ["O", "4c", 0.4057, 0.25, 0.9095]}, "method": {"name": "DD-RSH-CAM supercell at one k-point, with the atoms held where r²SCAN left them after a search in PBEsol, and corrected for its size", "program": "VASP 6.6.1, with our DFT code for the band gap and the permittivities, and pydefect 0.10.1 for the correction", "known_error": "Four deep acceptors' levels were 0.4 to 1.2 eV deeper than measured."}, "notes": ["In our tests on nine oxides of Zn, Cd or main-group metals, DD-RSH-CAM's gap was always wider than the measured one, by 0.7 eV on average. So this gap may be too wide, and levels may lie nearer one edge or both than is given.", "The remaining notes are on the crystal's structure and ground state.", "The gap in r²SCAN is typically 20 to 30% too narrow, by our tests."], "caution": "Some of these results are doubtful; see the notes after them.", "structure": {"cell": {"a": 8.361, "b": 5.353, "c": 6.883}, "sites": [["Sr", "4c", 0.1838, 0.25, 0.1572], ["S", "4c", 0.0629, 0.25, 0.6842], ["O", "4c", 0.1952, 0.25, 0.542], ["O", "4c", 0.4057, 0.25, 0.9095], ["O", "8d", 0.0781, 0.0249, 0.8104]], "relaxed_in": "r²SCAN", "starting_structure": "a measured one from the Crystallography Open Database"}, "values": {"host_band_gap_eV": 10.68, "stable_charges": null, "transition_levels": [{"charges": "+4/+2", "above_valence_band_eV": null, "below_conduction_band_eV": null}, {"charges": "+2/0", "above_valence_band_eV": 4.89, "below_conduction_band_eV": 5.79}, {"charges": "0/-1", "above_valence_band_eV": 6.11, "below_conduction_band_eV": 4.57}, {"charges": "-1/-2", "above_valence_band_eV": 6.72, "below_conduction_band_eV": 3.95}]}, "ground_state": {"method": "r²SCAN", "program": "our DFT code", "energy_above_hull_meV_per_atom": 0, "magnetic_order": "none"}, "notes_on_the_results": {"notes": ["Charges from +4 to −2 were calculated, in a supercell of 96 atoms whose images lie 10.8 Å apart. There, at one mean-value k-point, away from Γ, VASP relaxed 27 defect structures with PBEsol, and then, with r²SCAN, the best at each charge that the defect held. A relaxation stops, often at its first step in the second functional, once it is predicted to gain under 4 meV more in the first or 8 meV in the second, and that gain is counted. One that runs out of steps may have up to 50 meV left. The size correction (after Kumagai and Oba) uses a static permittivity of 8 to 38 by axis. Of three sites it is on the one that is lowest at a charge of −2, by 0.14 and 0.26 eV in PBEsol. Its other charges were started only there, and on another site its levels may differ.", "VASP then ran DD-RSH-CAM on seven of the defect's structures and on the perfect cell, with the atoms held. Those are the states that were stable in r²SCAN or might become so, and the hybrid hasn't tested any other charge. The valence-band top is the perfect cell's highest level, moved by r²SCAN's step from its k-point to the true top, and the gap of 10.7 eV is DD-RSH-CAM's by our DFT code. DD-RSH-CAM's share of exact exchange falls from 100% at short range to 37% at long range, which is the inverse of the crystal's electronic permittivity, and is half way between at 0.3 Å.", "As the Fermi level rises through the gap, the defect's charge seems to go from +4 to +2, then 0, then −1, then −2. (+4/+2) isn't settled: at a charge of +3, its electron might trap itself in so polar a crystal, and no distortion that would trap it was calculated. Whatever that state's energy, the charges +4 and +2 cross 2.99 eV above the valence-band top and 7.69 eV below the conduction-band bottom. The charge of +2 may not be stable at all, since the state at a charge of +3 may lie lower. (+2/0) lies 4.89 eV above the valence-band top and 5.79 eV below the conduction-band bottom. It takes more than one electron at once (negative U), and there the charge +1 lies 0.33 eV higher. (0/−1) lies 6.11 eV above the valence-band top and 4.57 eV below the conduction-band bottom. (−1/−2) lies 6.72 eV above the valence-band top and 3.95 eV below the conduction-band bottom.", "Counting from the valence-band top, the study from r²SCAN's energies, in HSE06's gap of 8.1 eV, has (+4/+2) unsettled at 1.52 eV; (+2/+1) at 2.64 eV; (+1/0) at 2.82 eV; (0/−1) unsettled at 4.36 eV; (−1/−2) at 5.03 eV. That puts (+2/+1) 5.45 eV, (+1/0) 5.27 eV and (−1/−2) 3.06 eV below HSE06's conduction-band bottom. That study's energy at a charge of −1 isn't plain r²SCAN's, whose self-interaction tends to spread a carrier. The trapped hole's energy is taken from its orbital, as calculated in the same structure without that carrier.", "At a charge of −2, it has 1 S at 1.53 Å, where O had 1 S at 1.46 Å. At a charge of −1, with one unpaired electron and 68% of the atoms' spin on one C, it has 1 S at 1.58 Å, where O had 1 S at 1.46 Å. At a charge of 0, it has 1 O at 1.24 Å, where O had 1 S at 1.46 Å (of which 1 S is now 1.84 Å away), and one O atom has moved 1.8 Å towards the defect's site. At a charge of +2, it has 2 O at 1.44 to 1.53 Å, where O had 1 S at 1.46 Å (of which 1 S is now 1.80 Å away), and lies 0.6 Å off the site, and 2 O atoms have moved 1.4 to 1.5 Å off their sites. At a charge of +4, it has 2 O at 1.28 Å, where O had 1 S at 1.46 Å (of which 1 S is now 1.80 Å away), and lies 0.6 Å off the site, and 4 O atoms have moved 1.3 to 1.6 Å off their sites.", "At a charge of +4, DD-RSH-CAM leaves a force of 2.5 eV/Å, net of any in the perfect cell, on an atom, so that state might gain up to some tenths of an eV by relaxing. With self-interaction taken out, the study in r²SCAN traps a hole 5.03 eV from the valence-band top, at a charge of −1. Methods can differ by half an eV or more on such a carrier, even on one structure.", "No charge more positive than +4 was calculated, though it may reach one, so a level may be missing. Only the nearest neighbours are listed, so longer bonds may be left out.", "Another form of this crystal is 2 meV per atom lower, so this one may be unstable to a distortion that this supercell can't hold."]}, "run_times": {"this_property": ["Our DFT code, r²SCAN DFPT permittivity and Born charges with their ground state (24 atoms, 36 k-points, further k-points of its own for the field's response): 15 s on 16 vCPUs (AMD EPYC).", "Our DFT code, RPA@r²SCAN dielectric matrix at one q-point with its ground state (24 atoms, 2 k-points, 1,285 empty bands, 150 eV screening cutoff): 31 s on 16 vCPUs (AMD EPYC).", "Our DFT code, DD-RSH-CAM single point (24 atoms, 24 k-points): 75 s on 16 vCPUs (Intel Xeon).", "Our DFT code, DD-RSH-CAM's screened stand-in single point with band energies (24 atoms, 24 k-points, bands at 3 k-points): 69 s on 16 vCPUs (AMD EPYC).", "Our DFT code, r²SCAN single point (24 atoms, 36 k-points): 10 s on 4 vCPUs (AMD EPYC).", "Our DFT code, HSE06 single point with band energies (24 atoms, 24 k-points, bands at 3 k-points): 70 s on 16 vCPUs (AMD EPYC).", "Our DFT code, r²SCAN single point with band energies (24 atoms, 90 k-points, bands at 4 k-points): 19 s on 4 vCPUs (AMD EPYC).", "Our DFT code, r²SCAN DFPT Γ-point phonons, permittivity and Born charges with their ground state (24 atoms, 36 k-points, further k-points of its own for the field's response): 47 s on 16 vCPUs (AMD EPYC).", "pydefect, finite-size charge corrections, 41 runs: 2 to 8 s each on 4 vCPUs (AMD EPYC), summing to 2.0 min.", "Its runs, timed or not, include those on the perfect crystal, and the semilocal search for the defect's structures."]}}